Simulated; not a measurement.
{"title": "A matched pair for the selective deposition of Ru: Ru(acac)₂(CO)₂, with aniline as the inhibitor, on Ru(0001) and on SiOCH", "precursor": "Ru(acac)₂(CO)₂ [bis(acetylacetonato)dicarbonylruthenium]", "inhibitor": "aniline", "co-reactant": "H₂ [hydrogen]", "series": ["Selective deposition: each precursor, after aniline, on two surfaces. The first is bare Ru(0001), and the second is methylated amorphous SiO₂ (a model of SiOCH), with 2.8 Si–CH₃ and 1.4 OH per nm²", "Selective deposition: Ru(acac)₂(CO)₂ [bis(acetylacetonato)dicarbonylruthenium], after each inhibitor, on two surfaces. The first is bare Ru(0001), and the second is methylated amorphous SiO₂ (a model of SiOCH), with 2.8 Si–CH₃ and 1.4 OH per nm²"], "method": "Plane-wave PAW DFT, on periodic slabs. Learned potentials quenched any glass and proposed the poses and paths, and r²SCAN+rVV10 refined the lowest, so it gives the structures, bond lengths and charges. The other functionals' energies are single points on those structures, with hybrids only where the slab has a gap. A lower pose or path may exist, and only a few sorts of first reaction were searched. On a layer those were up to three sorts at what is left of the surface, and one attack on the inhibitor.", "known_errors": "Such calculations failed our test of whether they predict a measured selectivity. A kinetic rule, which we fixed beforehand, turned their energies into a call of growth on one surface, on the other, or with no selectivity. It was right for 22 of 50 published cases (44%), where always saying “no selectivity” is right for 25. Of the 25 selective cases it got 6 and had 3 backwards, and it called 9 of the other 25 selective. Where all the functionals agreed it was right for 19 of 38. On 24 further cases it got 11, as does that same guess. This tests the slabs, the energies and that rule together, and says nothing of any one energy's accuracy. The simpler comparisons of rates that are given here weren't tested themselves, and neither they nor the methods' agreement should be read as a forecast of whether or where a film grows. Each surface is one small, ideal patch, which is taken to stay as it is. A rate is that of the most reactive site that was found, however scarce, so a face with few such sites can seem as reactive as one with many. Steps, grain boundaries, dirt, later reactions, the precursor's decomposition in the gas and the growth of nuclei are left out, so a ratio of first steps' rates isn't a film's selectivity. This method's transition states missed our check against measurements: r²SCAN+rVV10 put 18 of 19, mostly of small molecules on silicon and metals, lower against the gas than experiments do, and was off by 0.38 eV on average (76% of their mean size, or 3.7 decades in a rate at 250 °C), and rev-vdW-DF2 by 0.30 eV (59%). A second check judged r²SCAN+rVV10's mean errors by pass marks that we fixed beforehand. Its measurements are mostly of small molecules, and its desorptions mostly of weakly bound ones, near 200 K. The 55 free-energy barriers to desorption from metals were 22% off, mostly too high, which passes, but is no better than guessing one value for all (rev-vdW-DF2 was 30% off, mostly too low, and misses). Without Au and Ag r²SCAN+rVV10's error is 32%, which would miss. The 31 on bare oxides and graphite were 18% off, which passes (rev-vdW-DF2 was 29% off, and misses). The 20 prefactors of desorption were 1.5 decades off, mostly too high, which only just passes, but is no better than guessing one value for all. The 16 free-energy barriers to a first reaction on metals were 26% off, mostly too low, which misses (rev-vdW-DF2 was 26% off, mostly too low, and misses). The 14 free-energy barriers to a layer's decomposition on metals were 51% off, mostly too high, which misses, and is no better than guessing one value for all (rev-vdW-DF2 was 50% off, and misses). The worst was four times too high, in a perfect layer that left its fragments no free site, and 3 more layers gave no value. The 10 chances that a precursor reacts at a collision were 4.2 decades off, too high in 8, which misses, and is no better than guessing one value for all (rev-vdW-DF2 was 4.0 decades off, too high in 8, and misses). About half of those references are our estimates from the dose that saturates a face, whereas the calculation is for its best site. The 12 chances that H₂ or CH₄ reacts at a collision with a metal were 1.6 decades off, too high in 12, which passes (rev-vdW-DF2 was 1.0 decades off, too high in 10, and passes). The 43 full layers' densities were 27% off, which misses. On metals the outcome was right for 42 of 43 molecules that react on heating, and 18 of 27 that leave whole, which misses. Another 5 of its slowest cases hadn't ended. No rate was checked for a precursor of Mo, Ru or Hf, on a native oxide, or for any precursor on a layer. The SiOCH slab may not be in its lowest form. ", "definitions": "Energies are electronic ones, in eV, with no zero-point term. A binding energy, a top and a reaction energy count from the surface and the molecule apart, and are negative where they lie lower. A reaction's top is its highest saddle, or what stands in for one, and its products may lie higher still. Its barrier is that top above the whole molecule's bound state, as it's given. No barrier was searched between that state and the gas or a path's start, so the desorption barrier is taken as the binding's size. A reaction's values are those of the site where its path was followed, and its product may lie lower at another. A table of the fastest reaction's rates takes each method's own fastest at each temperature. But on a layer each reaction's way in from the gas was followed too, and gives the top where it's the harder step. A layer's loss counts from the intact layer, with any co-reactant apart. It's that of one of the better-held molecules, so a weaker one may go sooner, and the last ones later. A method that has no value for it is given r²SCAN+rVV10's in the fates. Those and the uptakes are a freshly dosed layer's, before any co-reactant. A star marks what is bound to the surface, and ·H a molecule or ligand that has taken up a hydrogen.", "rates": {"about": "Rates are by transition-state theory, from each named method's energies on r²SCAN+rVV10's structures, with a value for each temperature. The spread is the range of the methods' logarithms. rev-vdW-DF2 and optB88-vdW are close kin, so their agreement shows little. Gases are ideal, with their translation, rigid rotation, symmetry number and spin. Calculated vibrations are r²SCAN+rVV10's harmonic ones, of the whole molecule and of the surface's light atoms that it engages. A small imaginary one counts as real, and any under 50 cm⁻¹ is raised to that. Estimated vibrations come from a rule of ours, which turns a gas's rigid motions into soft vibrations and is fitted to calculated ones, so their prefactors are only typical ones. On 919 calculated states, most of them outside that fit, it misses the free energy's thermal part by 12% on average (about 13-fold in a rate at 280 °C), and by far more with bulky ligands, so it's shifted to match a like calculated state where there is one. For a bulky precursor that is bonded or reacting on an insulator's layer, that shift instead comes from fits of ours to how tightly its structure is held, made on about 4,000 calculated states. With each face left out in turn, they miss those states' thermal part by 5% on average (about threefold in a rate at 250 °C). They're less sure in the most crowded states, and at a top that is no saddle. On a conductor's layer the same fits are used, and are less sure, since they were made on insulators. They're corrected there by half of their mean miss on the clean face, for that precursor or else for others. Every site is taken to cover 0.2 nm², to match the calculated one, to ignore its neighbours and to trap each molecule that strikes it while it's empty. Desorption follows from that by detailed balance. “At once” marks a constant over kT/h, about 10¹³ s⁻¹, where this theory fails and no spread is given. A reaction's rate is how fast an unreacted site is converted for good, if that were its only reaction. A product can fall back until its by-product leaves, or until a further step uses it up, which is assumed to take a second. Only the time that a site spends unreacted is counted, so a rate can exceed that step's. A layer's group that leaves as a molecule counts as lost only once it's in the gas. An H atom that splits off an arriving molecule on a metal is assumed not to return. The rate includes the wait for a molecule, so it can't exceed the collisions, and methods that all reach that limit may still differ on the barrier. Tunnelling, other conformers and a weakly bound molecule's free gliding are left out, so the spread isn't the whole error. These are single steps on an ideal face, and not rates of growth.", "celsius": [150, 250, 350], "pressures_Pa": {"precursor": 10, "inhibitor": 100, "co-reactant": 100}}, "surfaces": {"Ru(0001)": {"is": "bare Ru(0001)", "work_function_eV": {"r²SCAN+rVV10": 5.14}}, "SiOCH": {"is": "methylated amorphous SiO₂ (a model of SiOCH), with 2.8 Si–CH₃ and 1.4 OH per nm²", "note": "This is one patch of 1.5 nm² of one glass, whose sites differ from each other and from other patches'. It has strained small rings, and hollows about 5 Å deep. Its methyls are all on top, where a real low-k film also has them inside, and often pores.", "slab's_band_edges_from_the_vacuum_eV": {"r²SCAN+rVV10": {"highest_filled": -7.73, "lowest_empty": -1.43}, "HSE06-D3(BJ)": {"highest_filled": -8.57, "lowest_empty": -1.24}}}}, "precursor_on_the_clean_surfaces": {"Ru(0001)": {"cell": "1.57 nm², 100 atoms before the gas, 3×3 k-points and 540 eV", "doubts": ["Some of these results are doubtful; see the notes after them."], "whole_molecule": {"held_by": "5 bonds between its C and the face's Ru, 3 bonds between its Ru and the face's Ru and 4 bonds between its O and the face's Ru", "shortest_distances_Å": {"its C to the face's Ru": 2.04, "its Ru to the face's Ru": 2.56, "its O to the face's Ru": 2.09}, "its_most_stretched_bond": "Ru–O, by 116%", "bader_charge_of_the_bound_molecule_e": -1.45, "binding_energy_eV": {"r²SCAN+rVV10": -4.32, "rev-vdW-DF2": -3.51, "optB88-vdW": -3.38, "spread": "0.94 eV (22%)"}, "vibrations": "calculated", "desorption": {"log10_prefactor_per_second_at_250_C": 20.9, "log10_rate_constant_per_second": {"r²SCAN+rVV10": [-31.3, -21.3, -14.5], "rev-vdW-DF2": [-21.7, -13.5, -8.0], "optB88-vdW": [-20.1, -12.2, -6.9], "spread": [11.2, 9.1, 7.6]}}}, "fastest_reaction_by_r²SCAN+rVV10_at_250_C": {"equation": "Ru(acac)₂(CO)₂ → C₁₂H₁₃O₆Ru* + H*, by C–H scission", "doubts": ["Some of these results are doubtful; see the notes after them."], "sort": "scission of one of its C–H bonds", "lengths_at_its_top_Å": {"C–H, parting": 1.4}, "bader_charge_of_the_gas's_atoms_at_its_end_e": -1.39, "reaction_energy_eV": {"r²SCAN+rVV10": -4.4, "rev-vdW-DF2": -3.51, "optB88-vdW": -3.37, "spread": "1.03 eV (23%)"}, "vibrations": "calculated and estimated", "log10_prefactor_per_second_at_250_C": 12.0, "notes_on_the_results": {"doubts": ["By r²SCAN+rVV10 at 250 °C its H could return within a second, so its rate holds only if that H is carried off.", "Its reaction energy is that of a lower form of the product, to which no way was calculated."]}}, "other_reactions": [{"equation": "Ru(acac)₂(CO)₂ → Ru(acac)₂(CO)* + CO*", "doubts": ["Some of these results are doubtful; see the notes after them."], "r²SCAN+rVV10": {"reaction_energy_eV": -4.27}, "notes_on_the_results": {"doubts": ["At 250 °C its product mostly falls back.", "Its reaction energy is that of a lower form of the product, to which no way was calculated."]}}, {"equation": "Ru(acac)₂(CO)₂ → Ru(acac)(CO)₂* + acac*", "doubts": ["Some of these results are doubtful; see the notes after them."], "r²SCAN+rVV10": {"reaction_energy_eV": -4.32}, "notes_on_the_results": {"doubts": ["At 250 °C its product mostly falls back.", "One of its bonds parts where no saddle was located, so its saddle is that of another stage.", "On its path the molecule comes near its periodic image, so the values include that contact.", "Its reaction energy is that of a lower form of the product, to which no way was calculated."]}}], "notes_on_the_results": {"doubts": ["The bound molecule has a bond far longer than in the gas (Ru–O, by 116%), so it's only loosely called whole. Its binding, and the barriers that count from it, are those of a molecule that has already opened or partly come apart."]}}, "SiOCH": {"cell": "1.45 nm², 109 atoms before the gas, 1×1 k-points and 540 eV", "doubts": ["Some of these results are doubtful; see the notes after them."], "whole_molecule": {"held_by": "1 hydrogen bond between its O and the face's H", "shortest_distances_Å": {"its O to the face's H": 1.87}, "bader_charge_of_the_bound_molecule_e": 0.02, "binding_energy_eV": {"r²SCAN+rVV10": -1.08, "rev-vdW-DF2": -0.96, "optB88-vdW": -1.36, "HSE06-D3(BJ)": -1.18, "ωB97M-V": -1.18, "spread": "0.40 eV (37%)"}, "vibrations": "calculated", "desorption": {"log10_prefactor_per_second_at_250_C": 19.8, "log10_rate_constant_per_second": {"r²SCAN+rVV10": [8.1, 10.4, 11.9], "rev-vdW-DF2": [9.5, 11.5, 12.8], "optB88-vdW": [4.8, 7.7, 9.6], "HSE06-D3(BJ)": [6.9, 9.4, 11.0], "ωB97M-V": [7.0, 9.4, 11.1], "spread": [4.7, 3.8, 3.2]}}}, "fastest_reaction_by_r²SCAN+rVV10_at_250_C": {"equation": "O–H* + Ru(acac)₂(CO)₂ → O–Ru(acac)(CO)₂* + Hacac (one of its paths)", "sort": "exchange of its acac with the face's O–H", "lengths_at_its_top_Å": {"O–H, parting": 1.0, "H–O, forming": 1.51, "Ru–O, forming": 2.65}, "reaction_energy_with_the_by_product_in_the_gas_eV": {"r²SCAN+rVV10": 0.92, "rev-vdW-DF2": 0.84, "optB88-vdW": 0.69, "HSE06-D3(BJ)": 0.62, "ωB97M-V": 0.91, "spread": "0.30 eV (33%)"}, "the_same_with_the_product_settled_to_a_lower_form_which_the_rates_do_not_use_eV": {"r²SCAN+rVV10": 0.8, "rev-vdW-DF2": 0.74, "optB88-vdW": 0.52, "HSE06-D3(BJ)": 0.44, "ωB97M-V": 0.71, "spread": "0.36 eV (45%)"}, "desorption_barrier_of_the_by_product_eV": {"r²SCAN+rVV10": 1.42, "rev-vdW-DF2": 1.21, "optB88-vdW": 1.48, "HSE06-D3(BJ)": 1.22, "ωB97M-V": 1.48, "spread": "0.27 eV (19%)"}, "vibrations": "calculated", "log10_prefactor_per_second_at_250_C": 12.7}, "other_reactions": [{"equation": "O–H* + Ru(acac)₂(CO)₂ → O–Ru(acac)(CO)₂* + Hacac (one of its paths)", "doubts": ["Some of these results are doubtful; see the notes after them."], "r²SCAN+rVV10": {"reaction_energy_with_the_by_product_in_the_gas_eV": 1.14, "the_same_with_the_product_settled_to_a_lower_form_which_the_rates_do_not_use_eV": 0.84}, "notes_on_the_results": {"doubts": ["Its rate has the by-product leave before the product takes its settled form. If the two go together, the reaction may last more readily than its rate says, by up to 2.6 decades in r²SCAN+rVV10 at 250 °C."]}}, {"equation": "Ru(acac)₂(CO)₂ → Ru(acac)₂(CO)* + CO", "r²SCAN+rVV10": {"reaction_energy_with_the_by_product_in_the_gas_eV": 0.68}}], "notes_on_the_results": {"doubts": ["D3's coefficients for Ru switch near these structures, by a step of about 0.10 eV for each such atom, so HSE06-D3(BJ)'s values are less sure."]}}}, "inhibitor_on_the_clean_surfaces": {"Ru(0001)": {"cell": "1.01 nm², 64 atoms before the gas, 3×3 k-points and 510 eV", "whole_molecule": {"held_by": "3 bonds between its C and the face's Ru and 1 bond between its N and the face's Ru", "shortest_distances_Å": {"its C to the face's Ru": 2.15, "its N to the face's Ru": 2.21}, "its_most_stretched_bond": "C–C, by 4%", "bader_charge_of_the_bound_molecule_e": -0.29, "binding_energy_eV": {"r²SCAN+rVV10": -3.48, "rev-vdW-DF2": -3.03, "optB88-vdW": -2.75, "spread": "0.73 eV (21%)"}, "vibrations": "calculated", "desorption": {"log10_prefactor_per_second_at_250_C": 19.0, "log10_rate_constant_per_second": {"r²SCAN+rVV10": [-22.2, -14.3, -8.9], "rev-vdW-DF2": [-16.8, -10.0, -5.3], "optB88-vdW": [-13.5, -7.2, -3.0], "spread": [8.7, 7.1, 5.9]}}}, "fastest_reaction_by_r²SCAN+rVV10_at_250_C": {"equation": "aniline → NHPh* + H*, by N–H scission", "doubts": ["Some of these results are doubtful; see the notes after them."], "sort": "scission of its N–H bond", "lengths_at_its_top_Å": {"N–H, parting": 1.45}, "bader_charge_of_the_gas's_atoms_at_its_end_e": -1.01, "barrier_eV": {"r²SCAN+rVV10": 0.95, "rev-vdW-DF2": 0.91, "optB88-vdW": 0.94, "spread": "0.04 eV (4%)"}, "top_eV": {"r²SCAN+rVV10": -2.53, "rev-vdW-DF2": -2.12, "optB88-vdW": -1.8, "spread": "0.73 eV (29%)"}, "vibrations": "calculated and estimated", "log10_prefactor_per_second_at_250_C": 13.3, "notes_on_the_results": {"doubts": ["By r²SCAN+rVV10 at 250 °C its H could return within a second, so its rate holds only if that H is carried off.", "Its reaction energy is that of a lower form of the product, to which no way was calculated."]}}, "log10_rate_of_the_fastest_reaction_per_site_per_second": {"r²SCAN+rVV10": [4.1, 5.3, 5.3], "rev-vdW-DF2": [4.6, 5.3, 5.3], "optB88-vdW": [4.2, 5.3, 5.3], "spread": [0.5, 0.0, 0.0]}, "other_reactions": [{"equation": "aniline → C₆H₆N* + H*, by C–H scission", "r²SCAN+rVV10": {"top_eV": -2.55}}]}, "SiOCH": {"cell": "1.45 nm², 109 atoms before the gas, 1×1 k-points and 540 eV", "whole_molecule": {"held_by": "1 hydrogen bond between its N and the face's H and 1 hydrogen bond between its H and the face's O", "shortest_distances_Å": {"its N to the face's H": 1.87, "its H to the face's O": 2.24}, "bader_charge_of_the_bound_molecule_e": 0.06, "binding_energy_eV": {"r²SCAN+rVV10": -0.93, "rev-vdW-DF2": -0.91, "optB88-vdW": -1.13, "HSE06-D3(BJ)": -1.05, "ωB97M-V": -0.98, "spread": "0.22 eV (24%)"}, "vibrations": "calculated", "desorption": {"log10_prefactor_per_second_at_250_C": 17.6, "log10_rate_constant_per_second": {"r²SCAN+rVV10": [7.8, 9.7, 10.9], "rev-vdW-DF2": [8.1, 9.9, 11.1], "optB88-vdW": [5.4, 7.8, 9.3], "HSE06-D3(BJ)": [6.3, 8.5, 9.9], "ωB97M-V": [7.2, 9.2, 10.5], "spread": [2.7, 2.1, 1.8]}}}, "fastest_reaction_by_r²SCAN+rVV10_at_250_C": {"equation": "aniline → NHPh* + H*, by N–H scission, opening one of the face's Si–O bonds", "doubts": ["Some of these results are doubtful; see the notes after them."], "sort": "scission of its N–H bond", "lengths_at_its_top_Å": {"N–H, parting": 1.48, "O–Si, parting": 1.95, "H–O, forming": 1.08, "N–Si, forming": 1.84}, "bader_charge_of_the_gas's_atoms_at_its_end_e": -0.11, "barrier_eV": {"r²SCAN+rVV10": 1.51, "rev-vdW-DF2": 1.56, "optB88-vdW": 1.6, "HSE06-D3(BJ)": 1.48, "ωB97M-V": 1.52, "spread": "0.12 eV (8%)"}, "top_eV": {"r²SCAN+rVV10": 0.58, "rev-vdW-DF2": 0.65, "optB88-vdW": 0.48, "HSE06-D3(BJ)": 0.43, "ωB97M-V": 0.53, "spread": "0.22 eV (38%)"}, "vibrations": "calculated", "log10_prefactor_per_second_at_250_C": 12.2, "notes_on_the_results": {"doubts": ["By r²SCAN+rVV10 at 250 °C its product mostly falls back, so its rate rests on the assumed further step, and would be higher if that is quicker."]}}, "log10_rate_of_the_fastest_reaction_per_site_per_second": {"r²SCAN+rVV10": [-7.3, -8.1, -7.2], "rev-vdW-DF2": [-9.6, -8.7, -7.4], "optB88-vdW": [-7.5, -7.0, -5.9], "HSE06-D3(BJ)": [-6.1, -7.3, -6.7], "ωB97M-V": [-6.7, -7.5, -7.1], "spread": [3.5, 1.7, 1.5]}, "other_reactions": [{"equation": "OH* + aniline → NHPh* + H₂O", "r²SCAN+rVV10": {"top_eV": 0.83, "reaction_energy_with_the_by_product_in_the_gas_eV": 0.24}}]}}, "inhibitor_layers": {"Ru(0001)": {"form": "a layer of C₆H₆N from aniline, held by N–Ru and C–Ru bonds (aniline → C₆H₆N* + ½ H₂)", "molecules_in_the_cell": 3, "molecules_per_nm2": 1.9, "height_Å": 2.6, "bonds_to_the_face": {"N–Ru": {"for_each_molecule": 1.0, "mean_Å": 2.14}, "C–Ru": {"for_each_molecule": 4.7, "mean_Å": 2.28}}, "share_of_the_face_hidden_from_above": 0.74, "widest_opening_from_above_Å": 3.6, "widest_opening_with_one_missing_Å": 6.8, "energy_of_adding_the_first_eV": {"r²SCAN+rVV10": -2.85, "rev-vdW-DF2": -2.47, "optB88-vdW": -2.26, "spread": "0.59 eV (21%)"}, "loss_by_H₂": {"equation": "C₆H₆N* + H₂ → aniline + H*", "doubts": ["Some of these results are doubtful; see the notes after them."], "top_eV": {"rev-vdW-DF2": -0.07, "optB88-vdW": 0.04}, "note": "In r²SCAN+rVV10 its top is crossed far faster than this, and the rate is set by the escape of what leaves.", "reaction_energy_with_the_by_product_adsorbed_eV": {"rev-vdW-DF2": -0.86, "optB88-vdW": -0.77}, "reaction_energy_with_the_by_product_in_the_gas_eV": {"r²SCAN+rVV10": 1.84, "rev-vdW-DF2": 1.58, "optB88-vdW": 1.45, "spread": "0.39 eV (21%)"}, "vibrations": "calculated", "log10_rate_per_molecule_per_second": {"r²SCAN+rVV10": [-14.5, -9.3, -6.3], "rev-vdW-DF2": [-10.7, -6.8, -4.2], "optB88-vdW": [-9.2, -5.6, -3.2], "spread": [5.3, 3.7, 3.1]}, "notes_on_the_results": {"doubts": ["The layer is crowded, in that its weakest molecule gains 0.5 eV less than a lone one in r²SCAN+rVV10. Any one molecule's loss can relieve that, so a fast loss may only thin the layer."]}}}, "SiOCH": {"form": "a layer of C₆H₆N and H from aniline, held by N–Si bonds, in which each molecule has opened one of the face's own bonds (aniline → C₆H₆N* + H*)", "doubts": ["Some of these results are doubtful; see the notes after them."], "height_Å": 5.3, "bonds_to_the_face": {"N–Si": {"for_each_molecule": 1.0, "mean_Å": 1.73}}, "hydrogen_bonds": {"the face's O–H to its N": {"for_each_molecule": 0.2, "mean_Å": 1.81}}, "share_of_the_face_hidden_from_above": 0.88, "widest_opening_from_above_Å": 2.2, "widest_opening_with_one_missing_Å": 3.1, "face's_protons_left_in_the_cell": {"O–H": 8}, "energy_of_adding_the_first_eV": {"r²SCAN+rVV10": -0.95, "rev-vdW-DF2": -0.88, "optB88-vdW": -1.04, "HSE06-D3(BJ)": -1.04, "ωB97M-V": -0.98, "spread": "0.16 eV (17%)"}, "notes_on_the_results": {"doubts": ["By r²SCAN+rVV10 this form wouldn't be taken up in 100 s at 100 Pa and then stay for a second, between 100 and 300 °C, so the layer may not form.", "Its first molecule's energy is -0.95 eV in r²SCAN+rVV10, where the separate calculation of its reactions on the clean face gave -0.54, at another site or in another pose or cell.", "The layer with a hole lies 0.5 eV above the best packing of as many molecules, and one of its face's atoms is 3.3 Å from its place on the clean face. So the hole may be more reactive than a site that was never filled."]}}}, "precursor_on_a_full_layer": {"Ru(0001)": {"cell": "1.57 nm², with 139 atoms in the slab and its layer, 2×2 k-points and a cutoff of 540 eV", "not_searched": ["No further reaction was searched, since in the learned potential the precursor reacts freely with the face itself."], "whole_molecule": {"held_by": "bonding of its C to the face's Ru, bonding of its Ru to the face's Ru, bonding of its O to the face's Ru and hydrogen bonding of its O to an inhibitor's H", "shortest_distances_Å": {"its C to the face's Ru": 1.92}, "height_of_its_Ru_above_the_undisturbed_layer's_highest_heavy_atom_Å": 0.4, "bader_charge_of_the_bound_molecule_e": -1.4, "binding_energy_eV": {"r²SCAN+rVV10": -2.62, "rev-vdW-DF2": -1.95, "optB88-vdW": -2.05, "spread": "0.67 eV (26%)"}, "vibrations": "estimated", "desorption": {"log10_prefactor_per_second_at_250_C": 22.4, "log10_rate_constant_per_second": {"r²SCAN+rVV10": [-8.4, -2.5, 1.5], "rev-vdW-DF2": [-0.4, 4.0, 6.9], "optB88-vdW": [-1.5, 3.1, 6.2], "spread": [8.0, 6.5, 5.4]}}}, "fastest_reaction_by_r²SCAN+rVV10_at_250_C": {"equation": "Ru(acac)₂(CO)₂ → Ru(acac)₂(CO)* + CO*", "doubts": ["Some of these results are doubtful; see the notes after them."], "sort": "scission of its Ru–CO bond", "lengths_at_its_top_Å": {"Ru–C, parting": 2.73}, "barrier_eV": {"r²SCAN+rVV10": 0.2, "rev-vdW-DF2": 0.18, "optB88-vdW": 0.19, "spread": "0.02 eV (10%)"}, "top_eV": {"r²SCAN+rVV10": -2.42, "rev-vdW-DF2": -1.77, "optB88-vdW": -1.86, "spread": "0.65 eV (27%)"}, "reaction_energy_eV": {"r²SCAN+rVV10": -2.65, "rev-vdW-DF2": -2.01, "optB88-vdW": -2.1, "spread": "0.64 eV (24%)"}, "vibrations": "estimated", "log10_prefactor_per_second_at_250_C": 12.8, "notes_on_the_results": {"doubts": ["By r²SCAN+rVV10 at 250 °C its product mostly falls back, so its rate rests on the assumed further step, and would be higher if that is quicker."]}}, "log10_rate_of_the_fastest_reaction_per_site_per_second": {"r²SCAN+rVV10": [0.5, 0.4, 0.4], "rev-vdW-DF2": [0.8, 0.5, -2.3], "optB88-vdW": [0.7, 0.5, -1.6], "spread": [0.3, 0.1, 2.7]}}, "SiOCH": "It wasn't calculated, since this layer isn't shown to stay at any of these temperatures, by any of the methods."}, "precursor_on_a_layer_with_one_molecule_missing": {"Ru(0001)": {"cell": "1.57 nm², with 126 atoms in the slab and its layer, 2×2 k-points and a cutoff of 540 eV", "not_searched": ["No further reaction was searched, since in the learned potential the precursor reacts freely with the face itself."], "whole_molecule": {"held_by": "bonding of its C to the face's Ru, bonding of its Ru to the face's Ru and bonding of its O to the face's Ru", "shortest_distances_Å": {"its C to the face's Ru": 2.04, "its Ru to the face's Ru": 2.55}, "height_of_its_Ru_above_the_undisturbed_layer's_highest_heavy_atom_Å": 0.0, "bader_charge_of_the_bound_molecule_e": -1.55, "binding_energy_eV": {"r²SCAN+rVV10": -3.15, "rev-vdW-DF2": -2.5, "optB88-vdW": -2.62, "spread": "0.65 eV (21%)"}, "vibrations": "estimated", "desorption": {"log10_prefactor_per_second_at_250_C": 20.9, "log10_rate_constant_per_second": {"r²SCAN+rVV10": [-16.3, -9.2, -4.3], "rev-vdW-DF2": [-8.6, -2.9, 0.9], "optB88-vdW": [-10.1, -4.1, -0.1], "spread": [7.7, 6.3, 5.2]}}}, "fastest_reaction_by_r²SCAN+rVV10_at_250_C": {"equation": "Ru(acac)₂(CO)₂ → Ru(acac)₂(CO)* + CO*", "sort": "scission of its Ru–CO bond", "lengths_at_its_top_Å": {"Ru–C, parting": 2.47}, "barrier_eV": {"r²SCAN+rVV10": 0.1, "rev-vdW-DF2": 0.11, "optB88-vdW": 0.11, "spread": "0.01 eV (10%)"}, "top_eV": {"r²SCAN+rVV10": -3.05, "rev-vdW-DF2": -2.39, "optB88-vdW": -2.51, "spread": "0.66 eV (22%)"}, "reaction_energy_eV": {"r²SCAN+rVV10": -3.57, "rev-vdW-DF2": -3.01, "optB88-vdW": -3.1, "spread": "0.56 eV (16%)"}, "vibrations": "estimated", "log10_prefactor_per_second_at_250_C": 12.9}, "log10_rate_of_the_fastest_reaction_per_site_per_second": {"r²SCAN+rVV10": [4.1, 3.9, 3.5], "rev-vdW-DF2": [4.1, 4.1, 3.9], "optB88-vdW": [4.1, 4.0, 3.8], "spread": [0.0, 0.2, 0.4]}}, "SiOCH": "It wasn't calculated, since this layer isn't shown to stay at any of these temperatures, by any of the methods."}, "comparison": {"about": "These are calculated steps on ideal slabs, and no forecast of whether or where a film grows, even where the methods agree. A rule that we built on such steps called 22 of 50 published cases of selective deposition rightly (44%), where always saying “no selectivity” gets 25. What follows comes from the same states as the rates above. The precursor's uptake is how often an empty site gains it for at least a second. Where the bound molecule stays that long, every collision is assumed to count, less any that a calculated saddle before that state turns back. Otherwise it's the collisions times the chance of its likeliest reaction that leaves its central atom there. It has a range where a product can fall back or carry that atom off, or where the whole molecule, if it ignored its neighbours, would fill most sites but leaves within a second, as the further step that uses that state up takes a second or no time. Where r²SCAN+rVV10 has a by-product leave within that second, its calculated exit is the further step, and gives no range. By our own criterion the inhibitor stays where a lone molecule takes the layer's form within 100 s at 100 Pa, and then can't return to the gas within a second. A form that loses an H to a metal, or an acidic one to a bare metallic nitride's N or a metal's adsorbed O (whose hop to the metal is assumed), stays instead unless it's over 0.2 eV uphill in free energy, with that H adsorbed or gone as H₂ at 0.1 Pa, and always where we lack the H's energy. The layer is then taken to be complete, unless heat removes one of its molecules, or takes one over the top of a scission on a metal (other than a β hydrogen's), within a second, which may only thin it, and the precursor then has no rate. Nor has it where a form that wouldn't last crosses such a top, or loses one of two fragments other than H, sooner than it returns to the gas. Otherwise, where no form stays the surface is taken to be clean, though a few molecules may still break there, and where only another form does, whose layer wasn't calculated, the precursor has no rate. A layer is full by our own cut-off on what a further molecule gains, and a missing molecule's site is as it was before the inhibitor came. Further bonds, cross-links and reactions of a molecule's leftover ligands are left out, and only a few sorts of loss were searched. A form that has given off a by-product is assumed not to return, though on a hydroxylated oxide it might, by taking a neighbouring OH's proton.", "the_inhibitor's_fate": {"Ru(0001)": {"note": "These leave out its decomposition, which has no calculated rate.", "r²SCAN+rVV10": ["stays unless it decomposes", "stays unless it decomposes", "stays unless it decomposes"], "rev-vdW-DF2": ["stays unless it decomposes", "stays unless it decomposes", "stays unless it decomposes"], "optB88-vdW": ["stays unless it decomposes", "stays unless it decomposes", "stays unless it decomposes"]}, "SiOCH": {"r²SCAN+rVV10": ["doesn't stay by the paths that were found", "doesn't stay by the paths that were found", "doesn't stay"], "rev-vdW-DF2": ["doesn't stay by the paths that were found", "doesn't stay by the paths that were found", "doesn't stay"], "optB88-vdW": ["doesn't stay by the paths that were found", "doesn't stay by the paths that were found", "doesn't stay"], "HSE06-D3(BJ)": ["doesn't stay by the paths that were found", "doesn't stay by the paths that were found", "doesn't stay"], "ωB97M-V": ["doesn't stay by the paths that were found", "doesn't stay by the paths that were found", "doesn't stay"]}}, "log10_of_the_precursor's_uptake_on_Ru(0001)_over_that_on_SiOCH": {"without the inhibitor": {"r²SCAN+rVV10": ["10.5 to 12.1", 10.6, 10.0], "rev-vdW-DF2": [12.4, 11.4, 10.7], "optB88-vdW": ["6.4 to 9.2", 7.9, 7.4], "spread": [6.0, 3.5, 3.3]}}, "at_250_C": {"the inhibitor": "By r²SCAN+rVV10, on Ru(0001) the inhibitor stays unless it decomposes, and on SiOCH it doesn't stay by the paths that were found. On Ru(0001) one more molecule would still lower the free energy, by about 0.2 eV, so a real layer may be denser, and may block better. On Ru(0001) no rate is given for the layer's loss by heat. The film's own surface is like Ru(0001), so in this model further doses of the inhibitor would fare on the film as they do there.", "without the inhibitor": "By r²SCAN+rVV10, on Ru(0001) the precursor binds by 4.3 eV and stays, and is assumed to be taken up at every collision, which is an upper limit, as any barrier on its way in is left out. On Ru(0001) its bound state already has a bond far longer than in the gas, and so is partly reacted. On SiOCH the precursor is taken up by reacting (O–H* + Ru(acac)₂(CO)₂ → O–Ru(acac)(CO)₂* + Hacac (one of its paths)), at about 10^-7 s⁻¹. Its calculated uptake is at least tenfold faster on Ru(0001) by all 3 methods."}}, "run_times": {"about": "Measured hours of all the calculations that this pair draws on, most of which other records share. A card is a GPU.", "programs": ["dft", "dft", "PET-MAD-S 1.6.0", "dft-python", "simple-dftd3 1.7"], "r²SCAN+rVV10": {"core_hours": 2543.8}, "rev-vdW-DF2": {"core_hours": 257.99}, "optB88-vdW": {"core_hours": 288.35}, "HSE06-D3(BJ)": {"core_hours": 26.14, "card_hours": 0.08}, "ωB97M-V": {"core_hours": 126.75, "card_hours": 0.16}, "searches, and other runs": {"core_hours": 692.55, "card_hours": 0.27}}}